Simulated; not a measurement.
{"formula": "SiN2", "space_group": "Pa-3", "property": "point defect", "of": {"defect": "P on N's site"}, "method": {"name": "DD-RSH-CAM supercell at one k-point, with the atoms held where r²SCAN left them after a search in PBEsol, and corrected for its size", "program": "VASP 6.6.1, with our DFT code for the band gap and the permittivities, and pydefect 0.10.1 for the correction", "known_error": "This sort of defect wasn't checked systematically, but donors' levels deeper than 0.1 eV were 0.4 eV from measured ones on average, and anion vacancies' 0.2 eV."}, "notes": ["Each charge's spin was chosen in PBEsol, at a k-point that splits degenerate levels, so a higher one may be the true one. An electron that might trap itself beside it wasn't sought. Only the nearest neighbours are listed, so longer bonds may be left out.", "The remaining notes are on the crystal's structure and ground state.", "The gap in r²SCAN is typically 20 to 30% too narrow, by our tests."], "caution": "Some of these results are doubtful; see the notes after them.", "values": {"host_band_gap_eV": 7.29, "stable_charges": null, "transition_levels": [{"charges": "+2/+1", "above_valence_band_eV": 0.38, "below_conduction_band_eV": 6.92}, {"charges": "+1/0", "above_valence_band_eV": 0.89, "below_conduction_band_eV": 6.41}, {"charges": "0/-2", "above_valence_band_eV": null, "below_conduction_band_eV": null}, {"charges": "-2/-4", "above_valence_band_eV": null, "below_conduction_band_eV": null}]}, "structure": {"cell": {"a": 4.44}, "sites": [["Si", "4a", 0, 0, 0], ["N", "8c", 0.4043, 0.4043, 0.4043]], "relaxed_in": "r²SCAN", "starting_structure": "a calculated one from the Open Quantum Materials Database"}, "ground_state": {"method": "r²SCAN", "program": "our DFT code", "energy_above_hull_meV_per_atom": 375, "magnetic_order": "none"}, "notes_on_the_results": {"notes": ["Charges from +4 to −4 were calculated, in a supercell of 108 atoms whose images lie 9.9 Å apart. There, at one mean-value k-point, away from Γ, VASP relaxed 26 defect structures with PBEsol, and then, with r²SCAN, the best at each charge that the defect held. A relaxation stops, often at its first step in the second functional, once it is predicted to gain under 4 meV more in the first or 8 meV in the second, and that gain is counted. One that runs out of steps may have up to 50 meV left. The size correction (after Kumagai and Oba) uses a static permittivity of 10.7.", "VASP then ran DD-RSH-CAM on nine of the defect's structures and on the perfect cell, with the atoms held. Those are the states that were stable in r²SCAN or might become so, and the hybrid hasn't tested any other charge. The valence-band top is the perfect cell's highest level, moved by r²SCAN's step from its k-point to the true top, and the gap of 7.3 eV is DD-RSH-CAM's by our DFT code. DD-RSH-CAM's share of exact exchange falls from 100% at short range to 19% at long range, which is the inverse of the crystal's electronic permittivity, and is half way between at 0.3 Å.", "The study in r²SCAN has these doubts. At a charge of −2, but for the move of the conduction-band bottom to HSE06's, electrons are bound hardly more deeply than in the perfect crystal, if at all, and may lie on the host. So that charge isn't counted. At a charge of −4, but for the move of the conduction-band bottom to HSE06's, electrons are bound hardly more deeply than in the perfect crystal, if at all, and may lie on the host. So that charge isn't counted. Whether a charge more negative than 0 is stable isn't known, since that turns on an energy that this method can't give. The hybrid ran only on its structures, so a level beside a charge of −2 and −4 isn't settled here either.", "As the Fermi level rises through the gap, the defect's charge seems to go from +2 to +1, then 0, then −2, then −4. (+2/+1) lies 0.38 eV above the valence-band top and 6.92 eV below the conduction-band bottom. (+1/0) lies 0.89 eV above the valence-band top and 6.41 eV below the conduction-band bottom. (0/−2) isn't settled, and came out 4.37 eV above the valence-band top and 2.93 eV below the conduction-band bottom. It takes more than one electron at once (negative U), and there the charge −1 lies 0.25 eV higher. (−2/−4) isn't settled, and came out 5.08 eV above the valence-band top and 2.22 eV below the conduction-band bottom. It takes more than one electron at once (negative U), and there the charge −3 lies 0.30 eV higher.", "Counting from the valence-band top, the study from r²SCAN's energies, in HSE06's gap of 6.7 eV, has (+2/+1) at 0.39 eV; (+1/0) at 0.87 eV; (0/−2) at 4.09 eV; (−2/−4) at 4.81 eV. That puts (+2/+1) 6.34 eV, (+1/0) 5.86 eV, (0/−2) 2.64 eV and (−2/−4) 1.92 eV below HSE06's conduction-band bottom. Not all of that study's levels are settled.", "At a charge of 0, it has 1 N at 1.63 Å, where N had 1 N at 1.47 Å. At a charge of +1, with one unpaired electron and 32% of the atoms' spin on one P, it has 1 N at 1.61 Å, where N had 1 N at 1.47 Å. At a charge of −2, it has 1 N at 1.64 Å, where N had 1 N at 1.47 Å. At a charge of +2, with two unpaired electrons, it has 1 N at 1.59 Å, where N had 1 N at 1.47 Å. At a charge of −4, it has 1 N at 1.64 Å, where N had 1 N at 1.47 Å.", "At a charge of +3, DD-RSH-CAM leaves a force of 1.0 eV/Å, net of any in the perfect cell, on an atom of a localised state that misses being stable by 0.31 eV, so that state might gain up to some tenths of an eV by relaxing."]}, "run_times": {"this_property": ["Our DFT code, r²SCAN DFPT permittivity and Born charges with their ground state (12 atoms, 5×5×5 k-mesh, 5×5×5 k-mesh for the density and further k-points of its own for the field's response): 10 s on 4 vCPUs (AMD EPYC).", "Our DFT code, RPA@r²SCAN dielectric matrix at one q-point with its ground state (12 atoms, 4 k-points, 786 empty bands, 150 eV screening cutoff): 6 s on 4 vCPUs (AMD EPYC).", "Our DFT code, DD-RSH-CAM single point (12 atoms, 54 k-points): 7 s on 16 vCPUs (AMD EPYC).", "Our DFT code, DD-RSH-CAM's screened stand-in single point with band energies (12 atoms, 54 k-points, bands at 4 k-points): 18 s on 16 vCPUs (AMD EPYC).", "Our DFT code, r²SCAN single point (12 atoms, 5×5×5 k-mesh): 6 s on 4 vCPUs (AMD EPYC).", "Our DFT code, HSE06 single point with band energies (12 atoms, 54 k-points, bands at 4 k-points): 14 s on 16 vCPUs (AMD EPYC).", "Our DFT code, r²SCAN single point with band energies (12 atoms, 250 k-points, bands at 4 k-points): 3 s on 4 vCPUs (AMD EPYC).", "Our DFT code, r²SCAN DFPT Γ-point phonons, permittivity and Born charges with their ground state (12 atoms, 5×5×5 k-mesh, 5×5×5 k-mesh for the density and further k-points of its own for the field's response): 8 s on 16 vCPUs (AMD EPYC).", "pydefect, finite-size charge corrections, 51 runs: 2 to 7 s each on 4 vCPUs (AMD EPYC), summing to 2.6 min.", "Its runs, timed or not, include those on the perfect crystal, and the semilocal search for the defect's structures."]}}